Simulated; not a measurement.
{"formula": "CaSeO4", "space_group": "I4_1/a", "property": "point defect", "of": {"defect": "interstitial Ca"}, "method": {"name": "r²SCAN supercell at one k-point, searched from several starting structures in PBEsol, relaxed in VASP, given its energies by single points in our DFT code, corrected for its size, and set against HSE06's band edges", "program": "VASP 6.6.1 for the supercells' structures, with our DFT code for their energies, our DFT code for the band edges and the permittivity, and pydefect 0.10.1 for the correction", "known_error": "This sort of defect wasn't checked systematically, but donors' levels deeper than 0.1 eV were 0.4 eV from measured ones on average, and anion vacancies' 0.6 eV; formation energies were 0.5 eV off for Schottky and Frenkel pairs, nearly all in halides, and a like calculation of neutral oxygen vacancies was 0.8 eV off. All those tests but the oxygen vacancies' had VASP's energies for the supercells, and not our DFT code's. The cells weren't relaxed again in our DFT code, which would usually change the energies only slightly. A capture's relaxation and emission peak are more sensitive to that."}, "notes": ["Charges from +2 to −4 were calculated, in a supercell of 60 atoms whose images lie 9.9 Å apart. There, at one mean-value k-point, away from Γ, VASP relaxed 15 defect structures with PBEsol, and then, with r²SCAN, the best at each charge that the defect held. A relaxation stops, often at its first step in the second functional, once it is predicted to gain under 4 meV more in the first or 8 meV in the second, and that gain is counted. One that runs out of steps may have up to 50 meV left. The size correction (after Kumagai and Oba) uses a static permittivity of 8.7 to 10.1 by axis.", "The remaining notes are on the crystal's structure and ground state.", "The gap in r²SCAN is typically 20 to 30% too narrow, by our tests."], "caution": "Some of these results are doubtful; see the notes after them.", "structure": {"origin_choice": 2, "cell": {"a": 5.055, "c": 11.631}, "sites": [["Ca", "4a", 0, 0.25, 0.125], ["Se", "4b", 0, 0.25, 0.625], ["O", "16f", 0.1319, 0.009, 0.7014]], "relaxed_in": "r²SCAN", "starting_structure": "a calculated one from the Materials Project"}, "values": {"host_band_gap_eV": 5.78, "stable_charges": [2, 0], "further_charges_may_be_stable": true, "transition_levels": [{"charges": "+2/0", "above_valence_band_eV": 3.34, "below_conduction_band_eV": 2.44}], "formation_energy_with_fermi_level_at_valence_band_top_eV": {"+2": -1.01, "+1": 2.36, "0": 5.67}, "formation_energy_with_fermi_level_in_mid_gap_eV": 4.77, "growth_for_these_energies": {"chemical_potentials_from_elements_at_0_K_eV": {"Ca": -5.74}, "in_equilibrium_with": ["solid CaSeO₃ from the Materials Project", "solid CaO from the Materials Project"]}, "opposite_growth": {"chemical_potentials_from_elements_at_0_K_eV": {"Ca": -7.0}, "in_equilibrium_with": ["solid CaSeO₃ from the Materials Project", "solid Ca₂(Se₂O₅)(SeO₃) from the Materials Project"], "adds_to_formation_energy_eV": 1.26}, "capture_of_a_carrier": {"charge_before": 0, "captures": "hole", "zero_phonon_line_eV": 3.32, "relaxation_energy_eV": 1.41, "mean_phonon_energy_meV": 42, "huang_rhys_factor": 33.8, "classical_barrier_to_nonradiative_capture_eV": 0.64, "emission_peak_if_radiative_eV": 1.9, "emission_width_at_300_K_eV": 0.7}}, "ground_state": {"method": "r²SCAN", "program": "our DFT code", "energy_above_hull_meV_per_atom": 0, "magnetic_order": "none"}, "notes_on_the_results": {"notes": ["Aligned by the mean electrostatic potential, HSE06's valence-band top lies 0.84 eV below r²SCAN's, and its conduction-band bottom 0.50 eV above r²SCAN's, whose gap is 4.44 eV with the supercell's settings. Unless it is said below, a deep level stays put while those edges move, so its depth changes by that edge's shift.", "The formation energies and levels are from single points in our DFT code with r²SCAN, at the same k-point, on the structures that VASP relaxed: the perfect cell's and the defect's at charges of +2, +1, 0, −1, −2, −3 and −4. The elements' energies are our DFT code's too, as the chemical potentials are. The structures, the spins, the orbitals that decide which states count and the relaxation that follows a capture are VASP's. So are r²SCAN's own gap and band edges above, and the energy by which the perfect crystal traps a carrier, which therefore compares only roughly with the energies here.", "The level (+2/0) takes more than one electron at once, but there the charge +1 lies 0.02 eV higher, so near that a negative U isn't shown.", "At a charge of +2, it has 6 O at 2.20 to 2.27 Å. At a charge of 0, it has 6 O at 2.17 to 2.38 Å, and one Se atom has moved 0.9 Å away from it. At a charge of −1, with one unpaired electron and 86% of the atoms' spin on two O and one Se, it has 6 O at 2.19 to 2.45 Å, and 4 O atoms have moved 0.8 to 0.9 Å off their sites. At a charge of −2, it has 6 O at 2.09 to 2.33 Å, and 4 O atoms have moved 0.7 to 0.9 Å off their sites. At a charge of −3, with one unpaired electron and 84% of the atoms' spin on two O and one Se, it has 6 O at 2.17 to 2.40 Å, and 2 O atoms have moved 1.0 Å away from it.", "By these energies the crystal can't form from O₂ at 1000 K and 1 bar (−1.10 eV for O), so the growth that needs the least of that gas is taken, whether or not it is the best. From its element at 0 K, whatever else that would form, it costs 5.74 eV less.", "At a charge of 0 the defect can capture a hole from the valence-band top, which frees 3.32 eV. The atoms then move, and give 1.41 eV to phonons, so the emission peaks at 1.90 eV. Of that relaxation, 0.42 eV is the correction for the cell's size, mostly for the ions' polarisation beyond it. The motion and its forces are only those within the cell. By the forces that set off that motion, the phonons' mean energy is 42 meV, and so the Huang–Rhys factor is 34. That makes the band 0.57 eV wide at half its height in the cold, and 0.70 eV at 300 K. The two states' parabolas cross 0.64 eV up, which is the classical barrier to capture without light. Any error in HSE06's gap passes into these energies. This capture is at the level (+1/0), 3.32 eV above the valence-band top and 2.46 eV below the conduction-band bottom. That isn't among the levels above, since the state at a charge of +1 misses being stable by 0.02 eV where it comes nearest. In that state, with one unpaired electron and 89% of the atoms' spin on two O and one Se, it has 6 O at 2.15 to 2.29 Å. Stiff modes rule the phonons' mean energy, so the Huang–Rhys factor is a lower bound. The hole is taken from its band's edge, though by this method it first traps itself in this crystal, by 0.82 eV, which would lower the zero-phonon line by as much. In our tests in GaN, this method's emission peaks were 0.15 to 0.9 eV too low.", "At a charge of −1 or −2 or −3 the defect has more electrons than its kind usually holds. The extra electrons may be trapped on the host's atoms beside it, and no run shows whether they would be lower if trapped far away.", "At a charge of −1, but for the move of the conduction-band bottom to HSE06's, electrons are bound hardly more deeply than in the perfect crystal, if at all, and may lie on the host. So that charge isn't counted. Whether a charge more negative than 0 is stable isn't known, since that turns on an energy that this method can't give.", "With the Fermi level less than 0.51 eV above the valence-band top its energy is below zero, so it would form until it had pushed the Fermi level back.", "The size correction reaches 1.5 eV, so the energy at a charge of +2 is less sure. Only its likeliest places were calculated, so a lower one may have been missed. Only the nearest neighbours are listed, so longer bonds may be left out. HSE06 often makes so wide a gap too narrow, by a few tenths of an eV or, in the widest, by over 2 eV, so levels may lie further from one edge or both than is given, and one just inside the true gap may be missed. The edges' error also passes into the formation energies of charged states, and of those with a shallow or localised carrier.", "Another form of this crystal is 1 meV per atom lower, so this one may be unstable to a distortion that this supercell can't hold.", "At one or more charges, the potentials at the distant atoms, on which the correction for the supercell's size is aligned, disagree among themselves. So that correction is unusually uncertain there, and the values that it's likeliest to spoil aren't given."]}, "run_times": {"this_property": ["Our DFT code, r²SCAN single point (12 atoms, 75 k-points): 6 s on 4 vCPUs (AMD EPYC).", "Our DFT code, HSE06 single point with band energies (12 atoms, 32 k-points, bands at 1 k-point): 21 s on 16 vCPUs (AMD EPYC).", "Our DFT code, r²SCAN single point with band energies (12 atoms, 128 k-points, bands at 4 k-points): 9 s on 4 vCPUs (AMD EPYC).", "Our DFT code, r²SCAN DFPT Γ-point phonons, permittivity and Born charges with their ground state (12 atoms, 75 k-points, further k-points of its own for the field's response): 24 s on 16 vCPUs (Intel Xeon).", "pydefect, finite-size charge corrections, 23 runs: 2 to 3 s each on 4 vCPUs, summing to 48 s.", "Our DFT code, r²SCAN single point, 8 runs (1 k-point): from 23 s (61 atoms, charged cell) to 69 s (61 atoms, spin-polarised, charged cell) on 4 vCPUs (Intel Xeon), summing to 5.8 min.", "Its runs, timed or not, include those on the perfect crystal, and any on an element, but not those behind its hull of competing phases."]}}